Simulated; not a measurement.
{"formula": "Ba2MnTaO6", "space_group": "I4/mmm", "property": "refractive index and optical absorption", "method": {"name": "r²SCAN+U by independent particles, moved to HSE06's gap, without excitons, local fields, phonons or spin–orbit coupling", "program": "dft", "known_error": "We have no test on magnets, and in our tests on 54 other crystals with direct gaps over 1.2 eV, it missed the refractive index measured below the gap by 3% on average."}, "notes": ["The onsets share the error of HSE06's gap. In our tests on 44 magnetic insulators of 3d metals, HSE06 missed the measured gap, mostly an edge of absorption, by 0.7 eV on average, and was usually too wide.", "The remaining notes are on the crystal's structure and ground state.", "In our tests on oxides, the gap in r²SCAN with a U missed measured ones by 0.5 eV on average, and was about as often too wide as too narrow.", "r²SCAN+U can choose the wrong magnetic order, or give one to a crystal that really has none."], "caution": "Some of these results are doubtful; see the notes after them.", "values": {"refractive_index_at_long_wavelengths": 2.12, "electronic_permittivity": 4.5, "refractive_index_at_589_nm": 2.19, "refractive_index_at_589_nm_by_polarisation": {"across c": 2.24, "along c": 2.07}, "birefringence_at_long_wavelengths": 0.132, "birefringence_at_589_nm": 0.169, "abbe_number": null, "onset_of_direct_absorption_at_1_per_μm_eV": 3.0, "onset_above_band_gap_eV": 0.45, "onset_of_direct_absorption_at_10_per_μm_eV": 4.51, "direct_absorption_at_589_nm_per_μm": 0, "efficiency_of_an_ideal_solar_cell_0.5_μm_thick_by_direct_absorption_percent": 3.9}, "structure": {"cell": {"a": 5.592, "c": 8.615}, "sites": [["Ba", "4d", 0, 0.5, 0.25], ["Mn", "2a", 0, 0, 0], ["Ta", "2b", 0, 0, 0.5], ["O", "4e", 0, 0, 0.2712], ["O", "8h", 0.2462, 0.2462, 0]], "relaxed_in": "r²SCAN+U (U = 1.7 eV on Mn)", "starting_structure": "a calculated one from the Materials Project"}, "ground_state": {"method": "r²SCAN+U", "program": "dft", "energy_above_hull_meV_per_atom": 2, "magnetic_order": "antiferromagnetic"}, "notes_on_the_results": {"notes": ["Every transition is moved up by 1.54 eV, which makes the least direct gap 2.90 eV, as in HSE06. The band gap in HSE06 is 2.54 eV, and without phonons nothing is absorbed between the two.", "The transition across r²SCAN+U's least direct gap is forbidden or nearly so: its Kane energy 2|p|²/m is under 0.01 eV. The first transition at that point whose mean Kane energy is 1 eV or more lies 2.71 eV higher.", "Some polarisation reaches 1 per μm at 2.97 eV, and at 5.21 eV all of them do, a spread of 2.25 eV. By axis, it is first reached at 2.97 eV across c and 5.21 eV along c.", "Up to 10 eV, the mean ε₂, smoothed, has peaks of 1.1 at 4.8 eV and 5.9 at 7.6 eV.", "The mean index rises by 0.0569 from 656 to 486 nm, for an Abbe number of 20.9, which doesn't count, since with phonons the crystal would absorb some of that light across its indirect gap.", "Sunlight (AM1.5G) offers 5.7 mA/cm² above the band gap of 2.54 eV, of which a film 500 nm thick on a mirror, with no reflection at its front, absorbs 1.9 by direct transitions. With only the radiative loss of a perfect absorber with that gap, a film's efficiency would be 3.9%. With so indirect a gap a real film also absorbs with a phonon's help, as silicon does, and could be far more efficient. That is as uncertain as the absorption near the edge.", "The shift exceeds the gap that it corrects, so the strength of the absorption near the edge is uncertain. Where that absorption is strong, the index is uncertain too, even at long wavelengths. In a magnet one shift for all transitions is crude, and those within an ion's own shell, which colour many such crystals, are missing.", "The order of its spins splits polarisations that the given structure makes alike, so the spread of the onsets is unsure, and the birefringence may owe something to that order.", "The remaining notes are on the crystal's structure and ground state.", "In rougher runs, whose k-points may differ, another magnetic order has nearly the lowest one's energy, and a gap in r²SCAN+U that is about 0.8 eV wider."]}, "run_times": {"this_property": ["HSE06 single point (20 atoms, 32 k-points, spin-polarised): 24 s on 16 vCPUs (AMD EPYC).", "r²SCAN+U single point with independent-particle optics, 2 runs (20 atoms, 216 k-points, spin-polarised): 50 s (1 k-point for the optics, 66 empty bands) and 17 min (99 empty bands) on 16 vCPUs (AMD EPYC).", "Together these used 4.8 vCPU-hours."]}}